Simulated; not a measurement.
{"material": "KTa₀.₇₅Nb₀.₂₅O₃/Y₀.₅Bi₀.₅Al₀.₂₅Sc₀.₇₅O₃ on Y₀.₅Bi₀.₅Al₀.₂₅Sc₀.₇₅O₃(001)", "family": "junctions of perovskite oxides", "design": {"substrate": "Y0.5Bi0.5Al0.25Sc0.75O3", "face": "001", "first": "KTa0.75Nb0.25O3", "second": "Y0.5Bi0.5Al0.25Sc0.75O3"}, "junction": "KTa₀.₇₅Nb₀.₂₅O₃/Y₀.₅Bi₀.₅Al₀.₂₅Sc₀.₇₅O₃ on Y₀.₅Bi₀.₅Al₀.₂₅Sc₀.₇₅O₃(001)", "structure": "perovskite", "substrate": "Y₀.₅Bi₀.₅Al₀.₂₅Sc₀.₇₅O₃", "face": "(001)", "method": {"program": "dft", "version": "0.2.0 for most permittivities and relaxations of superlattices", "settings": "PAW at 520 eV. Each layer is relaxed in r²SCAN as a strained bulk crystal. Its band edges are those of a dielectric-dependent hybrid, which is PBE0 with its share of exact exchange set once to the inverse of the layer's electronic permittivity in r²SCAN. r²SCAN adds the shifts from a finer k-mesh and from spin–orbit coupling. The potentials at the atoms of an r²SCAN superlattice line up the two layers, whose middles are held while the interfaces relax, and the barriers are the mean of its two interfaces'."}, "check_against_measurements": {"summary": "The barrier for holes was compared with five measured junctions (Schafranek et al., 2011; Treske et al., 2015; Baniecki et al., 2017; Kim et al., 2019; Hoffmann et al., 2026), which are too few for a verdict. Two of the five are photoemission values that their authors think 0.3 and 0.4 eV too small, and two more junctions were left out since laboratories disagree. Its mean error was 0.58 eV in a value, more than the measured values' mean size of 0.34 eV, and 0.43 eV in a change between two junctions, which beats predicting no change (0.73 eV) only through one of the five. Two barriers calculated as 1.1 eV were measured as 0.16 and 0.30 eV, and one calculated as −0.54 eV as 0.15 eV. HSE06, which hadn't been chosen beforehand, did better on the same five, with 0.37 eV in a value and 0.16 eV in a change. The barrier for electrons did worse than predicting no change, with a mean error of 1.2 eV on six junctions, whose values were derived from valence offsets and gaps, or from tunnelling fits that their authors call underestimates (Kim et al., 2017 and 2019; Cho et al., 2021). Alloys and the gaps are unchecked.", "properties": {"barrier for holes": {"bar": "missed, with too few cases, an error in a change of 0.43 eV, against a bar of 0.35 and 0.73 for predicting no change, and an error in a value of 0.58 eV, against a bar of 0.17", "least_change_taken_as_resolved": "0.75 eV"}}, "failed": {"barrier for electrons": "an error in a change of 0.83 eV, against a bar of 0.13 and 0.27 for predicting no change"}}, "warnings": "An alloy is one small ordered cell, the interfaces are undoped, and the atoms don't vibrate. Whether a layer could be grown, or would relax its strain, separate or take another structure, is untested. Each bulk layer keeps a centre of inversion, so a ferroelectric is calculated unpolarised. The superlattice's free planes can polarise. In five junctions with a titanate, barring their moves in the plane changed the r²SCAN line-up by up to 0.05 eV. Relaxed in the DFT code's r²SCAN, eleven alloys' lattice constants lay from 0.1% below to 0.8% above the interpolated ones, so an alloy's strains can be out by that much. Two B cations in equal amounts are in rock-salt order, whose gap may be far from a random alloy's. The layers share an AO plane at one interface and a BO₂ plane at the other, and the barriers are the mean of the two. Those planes leave no charge even where the cations' valences differ, so any electron gas is left out.", "definitions": "The barrier for electrons is the second layer's conduction edge less the first's, and that for holes is the first's valence edge less the second's. Of the four methods, the last is the result, and the only one that the check against measurements speaks of. The substrate only sets the lattice in the plane. Strain is positive under tension, against a lattice that in an alloy is interpolated linearly between calculated ones.", "barriers_from_the_first_layer_into_the_second_eV": {"r²SCAN": {"electrons": 2.342, "holes": -0.993}, "HSE06": {"electrons": 2.332, "holes": -1.208}, "dielectric-dependent hybrid": {"electrons": 2.302, "holes": -1.17}, "that hybrid with spin–orbit coupling": {"electrons": 1.702, "holes": -1.171}}, "calculated_alignment": "staggered (type II)", "layers": [{"material": "KTa₀.₇₅Nb₀.₂₅O₃", "is_an_ordered_model_of_an_alloy": true, "strains_along_the_cell_vectors_in_the_plane_percent": [-1.67, -1.67], "principal_strains_in_the_plane_percent": [-1.67, -1.67], "strain_along_the_growth_percent": 0.64, "mean_bonds_A": {"Ta–O": 1.978, "Nb–O": 1.979}, "mean_B_O_B_angles_degrees": {"in the plane": 180.0, "across the plane": 180.0}, "electronic_permittivity_r2scan": 5.06, "share_of_exact_exchange": 0.198, "orbitals_of_the_edges_r2scan": {"valence": {"O 2p": 1.0}, "conduction": {"Ta 5d": 0.445, "Nb 4d": 0.551}}, "gap_eV": {"r²SCAN": 2.364, "HSE06": 3.289, "dielectric-dependent hybrid": 3.586, "that hybrid with spin–orbit coupling": 3.533}, "structure_before_relaxing_A": {"symbols": ["O", "O", "O", "O", "O", "O", "O", "O", "O", "O", "O", "O", "Ta", "Ta", "Ta", "Nb", "K", "K", "K", "K"], "cell": [[5.551, 0.0, 0.0], [0.0, 5.551, 0.0], [0.0, 0.0, 8.063837]], "positions": [[1.248975, 1.526525, -0.201602], [4.024475, 1.248975, 0.201602], [1.526525, 4.302025, -0.201602], [4.302025, 4.024475, 0.201602], [0.277542, 0.0, 2.015959], [2.497958, 2.7755, 2.015959], [1.248975, 1.526525, 4.233521], [4.024475, 1.248975, 3.830317], [1.526525, 4.302025, 4.233521], [4.302025, 4.024475, 3.830317], [-0.277542, 0.0, 6.047878], [3.053042, 2.7755, 6.047878], [0.0, 0.0, 0.0], [2.7755, 2.7755, 0.0], [0.0, 0.0, 4.031919], [2.7755, 2.7755, 4.031919], [2.7755, 0.0, 2.015959], [0.0, 2.7755, 2.015959], [2.7755, 0.0, 6.047878], [0.0, 2.7755, 6.047878]]}, "structure_after_relaxing_A": {"symbols": ["O", "O", "O", "O", "O", "O", "O", "O", "O", "O", "O", "O", "Ta", "Ta", "Ta", "Nb", "K", "K", "K", "K"], "cell": [[5.551, 0.0, 0.0], [0.0, 5.551, 0.0], [-1.3e-05, 3.6e-05, 8.033966]], "positions": [[1.387152, 1.387499, 8.033978], [4.16354, 1.387168, 2e-06], [1.387447, 4.163868, 8.033964], [4.163835, 4.163536, -1.2e-05], [-1.7e-05, 3e-06, 2.009731], [2.775497, 2.775499, 2.005365], [1.387659, 1.387877, 4.01698], [4.163133, 1.387683, 4.016989], [1.387854, 4.163352, 4.016977], [4.163328, 4.163158, 4.016985], [5.551003, 3.3e-05, 6.024235], [2.77549, 2.775536, 6.028601], [-0.0, -0.0, -0.0], [2.7755, 2.7755, -0.0], [-7e-06, 1.8e-05, 4.016983], [2.775493, 2.775518, 4.016983], [2.775487, 8e-06, 2.011216], [-1.3e-05, 2.775509, 2.011217], [2.775499, 2.7e-05, 6.02275], [-0.0, 2.775526, 6.022749]]}}, {"material": "Y₀.₅Bi₀.₅Al₀.₂₅Sc₀.₇₅O₃", "is_an_ordered_model_of_an_alloy": true, "strains_along_the_cell_vectors_in_the_plane_percent": [0.0, 0.0], "principal_strains_in_the_plane_percent": [0.0, 0.0], "strain_along_the_growth_percent": 0.25, "mean_bonds_A": {"Al–O": 1.961, "Sc–O": 2.096}, "mean_B_O_B_angles_degrees": {"in the plane": 145.2, "across the plane": 143.4}, "electronic_permittivity_r2scan": 5.1, "share_of_exact_exchange": 0.196, "orbitals_of_the_edges_r2scan": {"valence": {"O 2p": 0.796, "Y 4d": 0.014, "Bi 6s": 0.176, "Bi 6p": 0.008}, "conduction": {"O 2s": 0.096, "O 2p": 0.122, "Al 3p": 0.024, "Sc 4s": 0.007, "Sc 3d": 0.218, "Y 5s": 0.024, "Y 4d": 0.039, "Bi 6p": 0.463}}, "gap_eV": {"r²SCAN": 3.713, "HSE06": 4.413, "dielectric-dependent hybrid": 4.718, "that hybrid with spin–orbit coupling": 4.065}, "structure_before_relaxing_A": {"symbols": ["O", "O", "O", "O", "O", "O", "O", "O", "O", "O", "O", "O", "Al", "Sc", "Sc", "Sc", "Y", "Bi", "Y", "Bi"], "cell": [[5.551, 0.0, 0.0], [0.0, 5.551, 0.0], [0.0, 0.0, 7.85]], "positions": [[1.248975, 1.526525, -0.196257], [4.024475, 1.248975, 0.196257], [1.526525, 4.302025, -0.196257], [4.302025, 4.024475, 0.196257], [0.277539, 0.0, 1.9625], [2.497961, 2.7755, 1.9625], [1.248975, 1.526525, 4.121257], [4.024475, 1.248975, 3.728743], [1.526525, 4.302025, 4.121257], [4.302025, 4.024475, 3.728743], [-0.277539, 0.0, 5.8875], [3.053039, 2.7755, 5.8875], [0.0, 0.0, 0.0], [2.7755, 2.7755, 0.0], [0.0, 0.0, 3.925], [2.7755, 2.7755, 3.925], [2.7755, 0.0, 1.9625], [0.0, 2.7755, 1.9625], [2.7755, 0.0, 5.8875], [0.0, 2.7755, 5.8875]]}, "structure_after_relaxing_A": {"symbols": ["O", "O", "O", "O", "O", "O", "O", "O", "O", "O", "O", "O", "Al", "Sc", "Sc", "Sc", "Y", "Bi", "Y", "Bi"], "cell": [[5.551, 0.0, 0.0], [0.0, 5.551, 0.0], [-0.005806, 0.005143, 7.869407]], "positions": [[1.070058, 1.571548, 7.444441], [3.944488, 1.053765, 0.435599], [1.600707, 4.502378, 7.433808], [4.475136, 3.984595, 0.424966], [0.631541, 0.142626, 1.856538], [2.182754, 3.049957, 1.950086], [1.103122, 1.668672, 4.447239], [3.794738, 1.0321, 3.48463], [1.750456, 4.524043, 4.384777], [4.442072, 3.88747, 3.422168], [4.913653, -0.137483, 6.012869], [3.36244, 2.506186, 5.919321], [0.0, 0.0, 0.0], [2.7755, 2.7755, 0.0], [-0.002903, 0.002571, 3.934704], [2.772597, 2.778071, 3.934704], [2.845094, -0.270783, 1.940447], [-0.068901, 2.539249, 1.901692], [2.7001, 0.275925, 5.92896], [0.063095, 3.016894, 5.967716]]}}], "superlattice": {"thicknesses_A": {"KTa₀.₇₅Nb₀.₂₅O₃": 22.1, "Y₀.₅Bi₀.₅Al₀.₂₅Sc₀.₇₅O₃": 25.6}, "atoms_held": [1, 3, 6, 8, 11, 14, 17, 20, 23, 26, 29, 31, 34, 36, 39, 42, 45, 48, 51, 53, 56, 59, 63, 66, 70, 73, 76, 79, 82, 85, 89, 92, 95, 98, 102, 105, 108, 111, 115, 118], "structure_before_relaxing_A": {"symbols": ["O", "O", "O", "O", "O", "O", "O", "O", "O", "O", "O", "O", "O", "O", "O", "O", "O", "O", "O", "O", "O", "O", "O", "O", "O", "O", "O", "O", "O", "O", "O", "O", "O", "Ta", "Ta", "Ta", "Ta", "Ta", "Ta", "Ta", "Ta", "Nb", "Nb", "Nb", "K", "K", "K", "K", "K", "K", "K", "K", "K", "K", "K", "O", "O", "O", "O", "O", "O", "O", "O", "O", "O", "O", "O", "O", "O", "O", "O", "O", "O", "O", "O", "O", "O", "O", "O", "O", "O", "O", "O", "O", "O", "O", "O", "O", "O", "O", "O", "O", "O", "O", "Al", "Al", "Al", "Sc", "Sc", "Sc", "Sc", "Sc", "Sc", "Sc", "Sc", "Sc", "Sc", "Y", "Y", "Y", "Bi", "Bi", "Bi", "Y", "Y", "Y", "Y", "Bi", "Bi", "Bi"], "cell": [[5.551, 0.0, 0.0], [0.0, 5.551, 0.0], [-0.018905, 0.016814, 47.668979]], "positions": [[1.387165, 1.387463, 1.2e-05], [1.387152, 1.387499, 8.033978], [1.387139, 1.387535, 16.067944], [4.163527, 1.387204, 8.033968], [4.163514, 1.38724, 16.067934], [1.38746, 4.163832, -2e-06], [1.387447, 4.163868, 8.033964], [1.387434, 4.163904, 16.06793], [4.163822, 4.163572, 8.033954], [4.163809, 4.163608, 16.06792], [-1.7e-05, 5.551003, 2.009731], [-3e-05, 5.551039, 10.043697], [-4.3e-05, 5.551075, 18.077663], [2.775497, 2.775499, 2.005365], [2.775484, 2.775535, 10.039331], [2.775471, 2.775571, 18.073297], [1.387659, 1.387877, 4.01698], [1.387646, 1.387913, 12.050946], [1.387633, 1.387949, 20.084912], [4.163133, 1.387683, 4.016989], [4.16312, 1.387719, 12.050955], [4.163107, 1.387755, 20.084921], [1.387854, 4.163352, 4.016977], [1.387841, 4.163388, 12.050943], [1.387828, 4.163424, 20.084909], [4.163328, 4.163158, 4.016985], [4.163315, 4.163194, 12.050951], [4.163302, 4.16323, 20.084917], [3e-06, 5.551033, 6.024235], [-1e-05, 5.551069, 14.058201], [2.77549, 2.775536, 6.028601], [2.775477, 2.775572, 14.062567], [2.775464, 2.775608, 22.096533], [0.0, 0.0, 0.0], [-1.3e-05, 5.551036, 8.033966], [-2.6e-05, 5.551072, 16.067932], [2.775487, 2.775536, 8.033966], [2.775474, 2.775572, 16.067932], [-7e-06, 5.551018, 4.016983], [-2e-05, 5.551054, 12.050949], [-3.3e-05, 5.55109, 20.084915], [2.775493, 2.775518, 4.016983], [2.77548, 2.775554, 12.050949], [2.775467, 2.77559, 20.084915], [2.775487, 5.551008, 2.011216], [2.775474, 5.551044, 10.045182], [2.775461, 5.55108, 18.079148], [-1.3e-05, 2.775509, 2.011217], [-2.6e-05, 2.775545, 10.045183], [-3.9e-05, 2.775581, 18.079149], [2.775499, 5.551027, 6.02275], [2.775486, 5.551063, 14.056716], [0.0, 2.775526, 6.022749], [-1.3e-05, 2.775562, 14.056715], [-2.6e-05, 2.775598, 22.090681], [1.074377, 1.56779, 23.635792], [1.068571, 1.572933, 31.505199], [1.062765, 1.578076, 39.374606], [3.943001, 1.05515, 24.496357], [3.937195, 1.060293, 32.365764], [3.931389, 1.065436, 40.235171], [3.944488, 1.053765, 0.435599], [1.605026, 4.49862, 23.625159], [1.59922, 4.503763, 31.494566], [1.593414, 4.508906, 39.363973], [4.473649, 3.98598, 24.485724], [4.467843, 3.991123, 32.355131], [4.462037, 3.996266, 40.224538], [4.475136, 3.984595, 0.424966], [0.630054, 0.144011, 25.917296], [0.624248, 0.149154, 33.786703], [0.618442, 0.154297, 41.65611], [2.181267, 3.051342, 26.010844], [2.175461, 3.056485, 33.880251], [2.169655, 3.061628, 41.749658], [1.101635, 1.670057, 28.507997], [1.095829, 1.6752, 36.377404], [1.090023, 1.680343, 44.246811], [3.793251, 1.033485, 27.545388], [3.787445, 1.038628, 35.414795], [3.781639, 1.043771, 43.284202], [1.748969, 4.525428, 28.445535], [1.743163, 4.530571, 36.314942], [1.737357, 4.535714, 44.184349], [4.440585, 3.888855, 27.482926], [4.434779, 3.893998, 35.352333], [4.428973, 3.899141, 43.22174], [4.917972, 5.409759, 22.20422], [4.912166, 5.414902, 30.073627], [4.90636, 5.420045, 37.943034], [4.900554, 5.425188, 45.812441], [3.360953, 2.507571, 29.980079], [3.355147, 2.512714, 37.849486], [3.349341, 2.517857, 45.718893], [-0.001487, 5.552385, 24.060758], [-0.007293, 5.557528, 31.930165], [-0.013099, 5.562671, 39.799572], [2.774013, 2.776885, 24.060758], [2.768207, 2.782028, 31.930165], [2.762401, 2.787171, 39.799572], [2.7755, 2.7755, -0.0], [-0.00439, 5.554956, 27.995462], [-0.010196, 5.560099, 35.864869], [-0.016002, 5.565242, 43.734276], [2.77111, 2.779456, 27.995462], [2.765304, 2.784599, 35.864869], [2.759498, 2.789742, 43.734276], [2.843607, 5.281602, 26.001205], [2.837801, 5.286745, 33.870612], [2.831995, 5.291888, 41.740019], [5.480612, 2.540634, 25.96245], [5.474806, 2.545777, 33.831857], [5.469, 2.55092, 41.701264], [2.704419, 0.272167, 22.120311], [2.698613, 0.27731, 29.989718], [2.692807, 0.282453, 37.859125], [2.687001, 0.287596, 45.728532], [0.061608, 3.018279, 30.028474], [0.055802, 3.023422, 37.897881], [0.049996, 3.028565, 45.767288]]}, "structure_after_relaxing_A": {"symbols": ["O", "O", "O", "O", "O", "O", "O", "O", "O", "O", "O", "O", "O", "O", "O", "O", "O", "O", "O", "O", "O", "O", "O", "O", "O", "O", "O", "O", "O", "O", "O", "O", "O", "Ta", "Ta", "Ta", "Ta", "Ta", "Ta", "Ta", "Ta", "Nb", "Nb", "Nb", "K", "K", "K", "K", "K", "K", "K", "K", "K", "K", "K", "O", "O", "O", "O", "O", "O", "O", "O", "O", "O", "O", "O", "O", "O", "O", "O", "O", "O", "O", "O", "O", "O", "O", "O", "O", "O", "O", "O", "O", "O", "O", "O", "O", "O", "O", "O", "O", "O", "O", "Al", "Al", "Al", "Sc", "Sc", "Sc", "Sc", "Sc", "Sc", "Sc", "Sc", "Sc", "Sc", "Y", "Y", "Y", "Bi", "Bi", "Bi", "Y", "Y", "Y", "Y", "Bi", "Bi", "Bi"], "cell": [[5.551, 0.0, 0.0], [0.0, 5.551, 0.0], [-0.018905, 0.016814, 47.668979]], "positions": [[1.122291, 1.543106, -0.441756], [1.387152, 1.387499, 8.033978], [1.38774, 1.377708, 16.04995], [4.163527, 1.387204, 8.033968], [4.160147, 1.386609, 16.100113], [1.580835, 4.490356, 47.199191], [1.387447, 4.163868, 8.033964], [1.377974, 4.150435, 16.046275], [4.163822, 4.163572, 8.033954], [4.152472, 4.159221, 16.089562], [0.113264, 5.567161, 1.981823], [-3e-05, 5.551039, 10.043697], [0.064177, 5.529546, 18.087278], [2.675095, 2.78778, 2.094768], [2.775484, 2.775535, 10.039331], [2.686271, 2.781331, 18.083482], [1.383879, 1.371362, 4.079405], [1.387646, 1.387913, 12.050946], [1.286361, 1.461899, 20.236455], [4.174079, 1.379458, 4.007202], [4.16312, 1.387719, 12.050955], [3.986116, 1.190208, 19.9974], [1.374112, 4.160798, 4.079612], [1.387841, 4.163388, 12.050943], [1.596138, 4.358621, 20.365615], [4.164846, 4.172605, 4.005874], [4.163315, 4.163194, 12.050951], [4.340257, 3.981833, 19.974586], [-0.019214, 5.549099, 6.033889], [-1e-05, 5.551069, 14.058201], [2.78864, 2.775153, 6.057067], [2.775477, 2.775572, 14.062567], [3.023159, 2.590879, 21.975884], [-0.090808, 0.015836, 0.048848], [-1.3e-05, 5.551036, 8.033966], [0.000809, 5.543372, 16.09013], [2.775487, 2.775536, 8.033966], [2.766139, 2.771375, 16.047083], [0.008773, 5.527716, 4.07511], [-2e-05, 5.551054, 12.050949], [-0.041748, 5.605955, 20.153355], [2.772369, 2.750618, 4.000933], [2.77548, 2.775554, 12.050949], [2.798414, 2.86034, 20.07328], [2.762715, 5.516359, 2.09289], [2.775474, 5.551044, 10.045182], [2.759589, 5.55435, 18.050718], [-0.000173, 2.734525, 2.103896], [-2.6e-05, 2.775545, 10.045183], [-0.005227, 2.749113, 18.043451], [2.777627, 5.543697, 6.040412], [2.775486, 5.551063, 14.056716], [-0.001403, 2.768376, 6.040818], [-1.3e-05, 2.775562, 14.056715], [0.039859, 2.896685, 22.1591], [1.307088, 1.446649, 23.759492], [1.068571, 1.572933, 31.505199], [1.066046, 1.575522, 39.35956], [4.038595, 1.064597, 24.28267], [3.937195, 1.060293, 32.365764], [3.930356, 1.072111, 40.215575], [3.8741, 1.037648, 0.080466], [1.714157, 4.52911, 23.673421], [1.59922, 4.503763, 31.494566], [1.588115, 4.505412, 39.346427], [4.502925, 4.056693, 24.447286], [4.467843, 3.991123, 32.355131], [4.450283, 4.005875, 40.2139], [4.543816, 3.858397, 0.089528], [0.637224, 0.099083, 25.947064], [0.624248, 0.149154, 33.786703], [0.619243, 0.144573, 41.603702], [2.217531, 3.100547, 25.99839], [2.175461, 3.056485, 33.880251], [2.166033, 3.072163, 41.717211], [1.133218, 1.672182, 28.501084], [1.095829, 1.6752, 36.377404], [1.119195, 1.657887, 44.201457], [3.808551, 1.053996, 27.467057], [3.787445, 1.038628, 35.414795], [3.798484, 1.057969, 43.239208], [1.738024, 4.509246, 28.48359], [1.743163, 4.530571, 36.314942], [1.763665, 4.562042, 44.106635], [4.484541, 3.882833, 27.468591], [4.434779, 3.893998, 35.352333], [4.457851, 3.881815, 43.204944], [5.156358, 5.535592, 22.070351], [4.906256, 5.415027, 30.064923], [4.90636, 5.420045, 37.943034], [4.932249, 5.41403, 45.66447], [3.372234, 2.509247, 29.973397], [3.355147, 2.512714, 37.849486], [3.312438, 2.56723, 45.661502], [0.142676, 5.556686, 24.096122], [-0.007293, 5.557528, 31.930165], [-0.015642, 5.566126, 39.772084], [2.766157, 2.811432, 24.041734], [2.768207, 2.782028, 31.930165], [2.755143, 2.79004, 39.779054], [2.788086, 2.826183, 0.032767], [0.008731, 5.584073, 27.976012], [-0.010196, 5.560099, 35.864869], [0.017425, 5.575949, 43.626884], [2.795004, 2.798273, 27.987916], [2.765304, 2.784599, 35.864869], [2.739899, 2.803044, 43.687156], [2.872142, 5.340343, 25.896549], [2.837801, 5.286745, 33.870612], [2.829904, 5.298236, 41.711141], [5.519687, 2.639542, 25.916272], [5.474806, 2.545777, 33.831857], [5.455583, 2.562805, 41.662379], [2.819935, 0.311471, 22.312047], [2.690951, 0.285006, 29.99505], [2.692807, 0.282453, 37.859125], [2.677931, 0.341718, 45.659426], [0.082405, 3.0428, 30.007018], [0.055802, 3.023422, 37.897881], [-0.037446, 3.051308, 45.691325]]}}, "run_times": ["r²SCAN relaxation of a strained layer in the DFT code, 4 runs (20 atoms): 44 to 148 s each on 16 vCPUs (Intel Xeon).", "r²SCAN bands and permittivity of a strained layer in the DFT code, 2 runs (20 atoms): 76 to 77 s each on 16 vCPUs (AMD EPYC, Intel Xeon).", "r²SCAN, HSE06, dielectric-dependent hybrid and spin–orbit levels of a strained layer in the DFT code, 2 runs (20 atoms): 84 to 229 s each on 16 vCPUs (Intel Xeon).", "r²SCAN relaxation of the superlattice (120 atoms): 451 s on 16 vCPUs (Intel Xeon)."]}